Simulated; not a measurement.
{"formula": "Mg2ZnO3", "space_group": "Cmc2_1", "property": "band gap", "method": {"name": "HSE06, without phonons or spin–orbit coupling, but for the values that name the coupling", "program": "dft"}, "caution": "The crystal's structure or ground state is in some doubt; see the notes after the results.", "values": {"band_gap_eV": 4.3, "gap_type": "direct", "valence_top_at": "Γ", "conduction_bottom_at": "Γ", "least_direct_gap_eV": 4.3, "band_gap_with_spin_orbit_eV": 4.3}, "structure": {"cell": {"a": 9.781, "b": 5.645, "c": 5.131}, "sites": [["Mg", "8b", 0.1663, 0.168, 0], ["Zn", "4a", 0, 0.3324, 0.4979], ["O", "4a", 0, 0.3329, 0.8865], ["O", "8b", 0.1677, 0.1648, 0.3856]], "relaxed_in": "r²SCAN", "starting_structure": "a calculated one from the Alexandria database"}, "ground_state": {"method": "r²SCAN", "program": "dft", "energy_above_hull_meV_per_atom": 72, "band_gap_eV": 3.18, "magnetic_order": "none"}, "notes_on_the_results": {"notes": ["Spin–orbit coupling doesn't change the gap in r²SCAN on this structure, and so is taken not to change HSE06's.", "The remaining notes are on the crystal's structure and ground state.", "Another structure of this formula, one from the Materials Project in space group P-3m1, lies 38 meV per atom below the crystal."], "on_the_method": {"known_error": "In our tests on crystals other than halides to which it gave 4 to 6 eV, HSE06 missed 14 measured band gaps by 0.4 eV on average, nearly always too narrow, and 28 edges of absorption by as much, either way."}}, "run_times": {"this_property": ["HSE06 single point with band energies (12 atoms, 36 k-points, bands at 3 k-points): 13 s on 16 vCPUs (AMD EPYC).", "r²SCAN+SOC single point with band energies (12 atoms, 72 k-points, with a search for the band edges over many further k-points): 18 s on 16 vCPUs (AMD EPYC).", "Together these used 8.3 vCPU-minutes.", "Of these, the runs added for a study of the band edges with spin–orbit coupling (methods run: r²SCAN+SOC) used 4.8 vCPU-minutes.", "A calculation may also rest on runs that weren't added for it."]}}